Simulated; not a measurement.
{"formula": "CsNaNpF6", "space_group": "P-31c", "property": "electric field gradients and quadrupole couplings", "method": {"name": "r²SCAN+U (U = 1 eV on Np)", "program": "dft", "known_error": "In our tests on 74 crystals, none a known magnet or with a U, 83 quadrupole couplings lay typically 10% from the measured ones, but small ones can be far off, and in four salts with nearly degenerate d orbitals Fe's Mössbauer splittings were mostly 1.6 to 3 times too large."}, "notes": ["The gradients are for atoms at rest. Vzz is the tensor's principal value of largest size. A coupling is the size of eQVzz/h, for the isotope's tabulated quadrupole moment Q (Stone, IAEA, INDC(NDS)-0833, 2021).", "Spin–orbit coupling is left out, which can move the gradients at and beside Np. In our tests it moved some heavy elements' by next to nothing, and Bi's in Bi₂Se₃ by over half.", "The gradients are those of the magnetic state, whose order, uneven filling of the orbitals or slight distortion can give a site a gradient or an asymmetry that the structure's symmetry forbids. Where it makes a site's atoms differ, the largest is given. An NQR line leaves out the hyperfine field of that order, which would split it.", "The remaining notes are on the crystal's structure and ground state.", "The ground state's moments on neptunium are the spins alone, without the orbital moments that spin–orbit coupling brings. The real moments on neptunium, and their order, may be quite different, or they may vanish.", "With spin–orbit coupling a gap in r²SCAN+U is usually too narrow, so it needn't be nearer the real one than the gap without.", "r²SCAN+U can choose the wrong magnetic order, or give one to a crystal that really has none."], "caution": "The crystal's structure or ground state is in some doubt; see the notes after the results.", "values": {"sites": {"Cs": {"Vzz_1e21_V_per_m2": -3.91, "asymmetry": 0.0, "isotope": "133Cs", "quadrupole_coupling_size_MHz": 0.325, "highest_NQR_line_MHz": 0.07}, "Na": {"Vzz_1e21_V_per_m2": 0.18, "asymmetry": 0.0, "Vzz_axis": "along c", "isotope": "23Na", "quadrupole_coupling_size_MHz": 0.453, "highest_NQR_line_MHz": 0.226}, "Np": {"Vzz_1e21_V_per_m2": null}, "F": {"Vzz_1e21_V_per_m2": 2.79, "asymmetry": 0.14}}}, "structure": {"cell": {"a": 6.064, "c": 12.644}, "sites": [["Cs", "2b", 0, 0, 0], ["Na", "2c", "1/3", "2/3", 0.25], ["Np", "2d", "2/3", "1/3", 0.25], ["F", "12i", 0.0169, 0.3877, 0.6555]], "relaxed_in": "r²SCAN+U (U = 1 eV on Np)", "starting_structure": "a calculated one from the Alexandria database"}, "ground_state": {"method": "r²SCAN+U", "program": "dft", "energy_above_hull_meV_per_atom": 47, "magnetic_order": "ferromagnetic", "kind_of_order_is_decided_in_this_method": false}, "notes_on_the_results": {"notes": ["In 10²¹ V/m², Vzz comes out as +15.8 (asymmetry 0.00) at Np. That isn't given as a value, since the f shell may be partly filled, and this calculation can't be relied on for which of its orbitals are filled.", "The remaining notes are on the crystal's structure and ground state.", "The magnetic order is undecided, since the lowest states are too close to rank with confidence.", "The electrons with a U may settle in several states, and this is the lowest that a search found in this cell."]}, "run_times": {"this_property": ["r²SCAN+U single point with electric field gradients (18 atoms, 108 k-points, spin-polarised): 26 s on 16 vCPUs (Intel Xeon)."]}}